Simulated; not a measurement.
{"formula": "Li2InGaO4", "space_group": "P2/m", "property": "refractive index and optical absorption", "method": {"name": "r²SCAN by independent particles, moved to HSE06's gap, without excitons, local fields, phonons or spin–orbit coupling", "program": "dft", "known_error": "In our tests on 54 crystals with direct gaps over 1.2 eV, it missed the refractive index measured below the gap by 3% on average, while Abbe numbers were about a quarter too high, and absorption near the edge was often only half the measured."}, "notes": ["The remaining notes are on the crystal's structure and ground state.", "The gap in r²SCAN is typically 20 to 30% too narrow, by our tests."], "structure": {"cell": {"a": 5.212, "b": 3.042, "c": 5.299, "beta": 110.08}, "sites": [["Li", "1a", 0, 0, 0], ["Li", "1f", 0, 0.5, 0.5], ["In", "1e", 0.5, 0.5, 0], ["Ga", "1g", 0.5, 0, 0.5], ["O", "2m", 0.2667, 0, 0.7323], ["O", "2n", 0.2707, 0.5, 0.2714]], "relaxed_in": "r²SCAN", "starting_structure": "a calculated one from the Alexandria database"}, "values": {"refractive_index_at_long_wavelengths": 1.87, "electronic_permittivity": 3.5, "refractive_index_at_589_nm": 1.9, "refractive_index_at_589_nm_by_polarisation": {"perpendicular to the bc plane": 1.86, "along b": 1.91, "along c": 1.93}, "birefringence_at_long_wavelengths": 0.068, "birefringence_at_589_nm": 0.072, "abbe_number": 42, "onset_of_direct_absorption_at_1_per_μm_eV": 5.0, "onset_above_band_gap_eV": 0.45, "onset_of_direct_absorption_at_10_per_μm_eV": 5.49, "direct_absorption_at_589_nm_per_μm": 0, "efficiency_of_an_ideal_solar_cell_0.5_μm_thick_by_direct_absorption_percent": 0.0}, "ground_state": {"method": "r²SCAN", "program": "dft", "energy_above_hull_meV_per_atom": 67, "magnetic_order": "none"}, "notes_on_the_results": {"notes": ["Every transition is moved up by 0.98 eV, which makes the least direct gap 4.55 eV, as in HSE06. That is also its band gap.", "The transition across r²SCAN's least direct gap, at Γ, is forbidden or nearly so: its Kane energy 2|p|²/m is under 0.01 eV. The first transition at that point whose mean Kane energy is 1 eV or more lies 0.42 eV higher.", "Direct absorption that is under 1 per μm, but can still matter in a thick piece, begins at the least direct gap of 4.55 eV.", "Some polarisation reaches 1 per μm at 4.97 eV, and at 5.17 eV all of them do, a spread of 0.20 eV. The first polarisation lies perpendicular to the bc plane and the last along b, 90° apart.", "Up to 12 eV, the mean ε₂, smoothed by 0.1 eV, has a peak of 4.3 at 10.0 eV.", "The onsets share the error of HSE06's gap. In our tests on crystals other than halides to which it gave 4 to 6 eV, HSE06 missed 14 measured band gaps by 0.4 eV on average, nearly always too narrow, and 28 edges of absorption by as much, either way."]}, "run_times": {"this_property": ["HSE06 single point with band energies (8 atoms, 54 k-points, bands at 6 k-points): 10 s on 16 vCPUs (Intel Xeon).", "r²SCAN single point with independent-particle optics (8 atoms, 224 k-points, 112-point k-mesh for the optics, 49 bands, k·p interpolation between the k-points): 29 s on 4 vCPUs (Intel Xeon).", "r²SCAN single point with independent-particle optics (8 atoms, 224 k-points, 1 k-point for the optics, 13 empty bands): 8 s on 4 vCPUs (Intel Xeon).", "Together these used 5.1 vCPU-minutes."]}}